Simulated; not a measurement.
{"formula": "MnSnMoO6", "space_group": "P4_2nm", "property": "electric field gradients and quadrupole couplings", "method": {"name": "r²SCAN+U (U = 1.7 eV on Mn and 2.7 eV on Mo)", "program": "dft", "known_error": "In our tests on 74 crystals, none a known magnet or with a U, 83 quadrupole couplings lay typically 10% from the measured ones, but small ones can be far off, and in four salts with nearly degenerate d orbitals Fe's Mössbauer splittings were mostly 1.6 to 3 times too large."}, "notes": ["The gradients are for atoms at rest. Vzz is the tensor's principal value of largest size. A coupling is the size of eQVzz/h, for the isotope's tabulated quadrupole moment Q (Stone, IAEA, INDC(NDS)-0833, 2021). A site's number counts its element's sites in the structure's order.", "Spin–orbit coupling is left out, which can move the gradients at and beside Sn. In our tests it moved some heavy elements' by next to nothing, and Bi's in Bi₂Se₃ by over half.", "The gradients are those of the magnetic state, whose order, uneven filling of the orbitals or slight distortion can give a site a gradient or an asymmetry that the structure's symmetry forbids. Where it makes a site's atoms differ, the largest is given. An NQR line leaves out the hyperfine field of that order, which would split it.", "The remaining notes are on the crystal's structure and ground state.", "The gap in r²SCAN+U may be too narrow, but a U on Mo or W can also open a gap in a crystal that is really a metal.", "r²SCAN+U can choose the wrong magnetic order, or give one to a crystal that really has none."], "caution": "Some of these results are doubtful; see the notes after them.", "values": {"sites": {"Mn": {"Vzz_1e21_V_per_m2": 5.79, "asymmetry": 0.06, "Vzz_axis": "at right angles to c (towards a neighbouring O)", "isotope": "55Mn", "quadrupole_coupling_size_MHz": 46.2, "highest_NQR_line_MHz": 13.8}, "Sn": {"Vzz_1e21_V_per_m2": -8.92, "asymmetry": 0.93}, "Mo": {"Vzz_1e21_V_per_m2": -4.34, "asymmetry": 0.66, "isotope": "95Mo", "quadrupole_coupling_size_MHz": 2.31, "highest_NQR_line_MHz": 0.647}, "O1": {"Vzz_1e21_V_per_m2": -6.11, "asymmetry": 0.78, "isotope": "17O", "quadrupole_coupling_size_MHz": 3.78, "highest_NQR_line_MHz": 1.04}, "O2": {"Vzz_1e21_V_per_m2": -7.53, "asymmetry": 0.5, "isotope": "17O", "quadrupole_coupling_size_MHz": 4.66, "highest_NQR_line_MHz": 1.34}, "O3": {"Vzz_1e21_V_per_m2": -4.62, "asymmetry": 0.63, "isotope": "17O", "quadrupole_coupling_size_MHz": 2.86, "highest_NQR_line_MHz": 0.805}}}, "structure": {"cell": {"a": 4.595, "c": 9.543}, "sites": [["Mn", "2a", 0, 0, 0], ["Sn", "2a", 0, 0, 0.3335], ["Mo", "2a", 0, 0, 0.6673], ["O", "4c", 0.1909, 0.1909, 0.8275], ["O", "4c", 0.2012, 0.2012, 0.5035], ["O", "4c", 0.2068, 0.2068, 0.1668]], "relaxed_in": "r²SCAN+U (U = 1.7 eV on Mn and 2.7 eV on Mo)", "starting_structure": "a calculated one from the Alexandria database"}, "ground_state": {"method": "r²SCAN+U", "program": "dft", "energy_above_hull_meV_per_atom": 69, "magnetic_order": "ferromagnetic"}, "notes_on_the_results": {"notes": ["Among the atoms of Mn, Vzz lies along 2 different directions.", "By Löwdin's projections, Mn's d orbitals hold 4.98 electrons, and dxy + dx²−y² − (dxz + dyz)/2 − dz² is +0.37, with z along the axis of Vzz. These counts move charge from anions to cations, so they compare only between sites with like neighbours, and to about 0.03 electron. A positive imbalance makes Vzz more positive, but uneven p orbitals, which aren't counted, often outweigh it.", "Where the asymmetry is near 1, Vzz's sign and axis say little.", "The remaining notes are on the crystal's structure and ground state.", "The electrons with a U may settle in several states, and this is the lowest that a search found in this cell."]}, "run_times": {"this_property": ["r²SCAN+U single point with electric field gradients (18 atoms, 200 k-points, spin-polarised): 87 s on 4 vCPUs (AMD EPYC).", "r²SCAN+U single point (18 atoms, 200 k-points, spin-polarised): 87 s on 4 vCPUs (AMD EPYC).", "Together these used 12 vCPU-minutes."]}}